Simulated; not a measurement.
{"formula": "SrRhZnGe2", "space_group": "I-4m2", "property": "Bader charges", "method": {"name": "r²SCAN, with Bader's analysis of the density", "program": "our DFT code", "known_error": "In our tests on over 100 crystals, our DFT code's and VASP's mean charges of an element differed by 0.01 e in the median, and by about 0.3 e at most, in perchlorates, where our DFT code's match a calculation with all the electrons."}, "notes": ["A Bader charge is not an oxidation state: in a salt it's usually smaller, and in an alloy it also counts how the atoms share the space.", "Our own script averages the atoms' charges, and gives any maximum of the density on a bond between two like atoms of a non-metal or metalloid to those atoms.", "Electrons between the atoms, as in an electride, count as an atom's unless the density has a maximum there."], "values": {"mean_charges_e": {"Sr": 1.38, "Rh": -0.7, "Zn": 0.21, "Ge": -0.44}, "mean_basin_volumes_Å3": {"Sr": 18.1, "Rh": 21.4, "Zn": 14.9, "Ge": 21.3}}, "structure": {"cell": {"a": 4.237, "c": 10.804}, "sites": [["Sr", "2a", 0, 0, 0], ["Rh", "2c", 0, 0.5, 0.25], ["Zn", "2d", 0, 0.5, 0.75], ["Ge", "4e", 0, 0, 0.3748]], "relaxed_in": "r²SCAN", "starting_structure": "a calculated one from the Alexandria database"}, "ground_state": {"method": "r²SCAN", "program": "our DFT code", "energy_above_hull_meV_per_atom": 87, "magnetic_order": "none"}, "run_times": {"this_property": ["Our DFT code, r²SCAN single point with Bader charges (5 atoms, 864 k-points): 42 s on 4 vCPUs (Intel Xeon)."]}}